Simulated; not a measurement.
{"material": "amorphous Ge₂₉Ga₁₈Te₅₃", "family": "selector and phase-change alloys", "design": {"base": "Te", "second": "Ga", "second_percent": 18, "third": "Ge", "third_percent": 29, "fourth": null, "fourth_percent": 0}, "nominal_atomic_percent": {"Ga": 18.0, "Ge": 29.0, "Te": 53.0}, "method": "One cell of this glass, which learned potentials quenched from the melt and DFT then relaxed. One cell's values scatter about the glass's. The melts were cooled under a load, which was chosen to bring six trial glasses near their measured densities. So fast a quench leaves more disorder than a real glass has, and the composition may really crystallise or unmix. VASP then calculated the cells in r²SCAN+rVV10 at one k-point, without spin. A cell counts as relaxed if no force is over 0.15 eV/Å. A learned potential proposes how the ions follow a strain or a field, and directions in which it slides are pinned. That can leave one cell's modulus a fifth too high. The moduli are Voigt's averages, an upper bound. Neighbours are counted within 0.4 Å of the sum of their covalent radii but not across four-membered rings, and their means are over the atoms. The mean bond length averages each kind of bond's median. The formation energy is from the elements' crystals and molecules, whose runs had their own cutoff and k-meshes, with no correction. The electrons' responses are plain r²SCAN's. The spectrum is of independent electrons on a finer mesh, with the empty bands raised by HSE06's shift. Tauc's line is fitted where α is 100,000 to 400,000 per cm. The index is at 1550 nm, from that spectrum alone. The index leaves out the defects' absorption, below the Tauc gap or under 0.25 eV in r²SCAN. A nearly gapless cell's index can be a fifth from the others'.", "check_against_measurements": {"summary": "Against measurements on chalcogenide films and glasses, this method's mean error, and its root-mean-square error in a change, were: density 3% low and 4% (32 cases, and 1 with no value); Young's modulus 14% low and 20% (32 cases); index 7% high and 11% (18 cases); dielectric constant κ 4% high and 24% (8 cases, and 2 with no value); Tauc gap 22% low and 29% (27 cases). Over amorphous materials of all sorts, they were 1% high and 2% for 50 bond lengths, and 1% high and 13% for 53 coordination numbers. Between like materials the Tauc gap did no better than predicting no change. There were too few cases to judge dielectric constant κ. No formation energy or thermal conductivity was compared.", "properties": {"density": {"bar": "met", "least_change_taken_as_resolved": "10%"}, "Young's modulus": {"bar": "missed, with an error in a change of 20%, against a bar of 13% and 44% for predicting no change", "least_change_taken_as_resolved": "22%"}, "refractive index": {"bar": "missed, with an error in a change of 11%, against a bar of 3.5% and 22% for predicting no change", "least_change_taken_as_resolved": "13%"}, "mean bond length": {"bar": "missed, with an error in a change of 2.7% among films, against a bar of 2% and 22% for predicting no change", "least_change_taken_as_resolved": "4%"}, "mean coordination number": {"bar": "missed, with an error in a change of 13% (15% among films), against a bar of 10% and 69% for predicting no change", "least_change_taken_as_resolved": "17%"}}, "failed": {"Tauc gap, between like materials": "an error in a change of 29%, against a bar of 9% and 24% for predicting no change"}}, "atoms_in_the_cell": {"Ga": 18, "Ge": 29, "Te": 53}, "density_g_per_cm3": 5.398, "youngs_modulus_gpa": 29.03, "mean_coordination": 3.18, "mean_bond_length_angstrom": 2.67, "formation_energy_ev_per_atom": -0.101, "static_dielectric_constant": 22.687, "refractive_index": 4.255, "tauc_gap_ev": 0.494, "bulk_modulus_gpa": 22.164, "shear_modulus_gpa": 11.325, "electronic_dielectric_constant": 14.443, "hse06_gap_between_levels_at_gamma_ev": 0.669, "failures": [], "structure_from_the_learned_potential": {"cubic_cell_side_angstrom": 14.612, "positions_angstrom": {"Ga": [[12.856, 1.598, 3.481], [0.033, 9.745, 7.887], [11.804, 7.477, 2.782], [6.686, 9.155, 13.361], [14.436, 8.235, 0.991], [3.966, 9.531, 7.432], [9.027, 8.271, 5.172], [3.591, 1.076, 9.85], [2.985, 12.593, 8.499], [0.792, 3.473, 11.751], [2.451, 6.126, 7.002], [1.725, 11.514, 0.256], [6.487, 3.735, 0.193], [5.478, 12.405, 0.443], [1.821, 12.291, 4.803], [8.394, 0.735, 9.052], [13.999, 5.083, 2.454], [0.228, 0.131, 12.465]], "Ge": [[10.517, 4.348, 2.14], [5.382, 7.322, 10.389], [10.519, 3.441, 9.444], [12.374, 0.015, 9.256], [10.591, 9.527, 8.383], [7.324, 5.721, 11.077], [8.871, 12.157, 13.785], [11.927, 0.248, 6.802], [11.32, 12.675, 5.549], [3.861, 6.185, 13.959], [6.565, 14.061, 7.956], [4.373, 3.78, 3.217], [7.714, 11.719, 3.157], [11.197, 5.849, 9.4], [10.205, 11.891, 7.86], [12.53, 2.288, 10.228], [8.996, 0.898, 1.708], [2.775, 1.328, 6.089], [7.896, 12.151, 6.92], [13.663, 6.505, 9.448], [12.975, 11.611, 13.059], [10.624, 13.517, 1.399], [8.544, 5.555, 3.19], [6.622, 0.829, 2.65], [1.105, 8.703, 4.191], [9.655, 11.169, 1.339], [10.195, 8.41, 12.006], [1.169, 7.378, 10.877], [5.193, 1.211, 6.709]], "Te": [[5.086, 2.875, 8.696], [8.217, 7.004, 13.33], [9.231, 8.052, 2.51], [13.301, 9.63, 2.933], [0.659, 9.532, 13.535], [8.765, 13.728, 4.973], [8.157, 5.892, 5.756], [8.637, 2.497, 10.968], [1.578, 6.68, 2.389], [7.165, 14.115, 14.008], [6.141, 5.678, 1.992], [13.638, 1.974, 5.946], [14.469, 13.412, 0.116], [6.414, 2.568, 4.751], [5.327, 4.357, 12.495], [2.471, 10.72, 2.748], [2.183, 10.201, 9.376], [12.79, 9.396, 9.819], [9.903, 2.027, 7.256], [4.062, 11.925, 6.219], [11.374, 9.72, 14.273], [14.19, 13.161, 10.45], [11.631, 5.851, 11.952], [12.656, 6.357, 0.535], [6.128, 9.346, 8.879], [12.246, 5.456, 4.394], [8.993, 2.947, 0.011], [5.033, 13.405, 10.051], [14.466, 2.654, 1.752], [2.194, 3.882, 5.545], [14.302, 11.803, 6.292], [1.249, 5.706, 13.034], [9.086, 7.43, 9.085], [3.557, 12.556, 13.4], [4.798, 1.879, 1.053], [14.593, 3.632, 9.232], [11.359, 9.026, 5.975], [2.537, 1.53, 12.258], [1.977, 0.135, 3.916], [7.067, 10.109, 5.314], [4.229, 8.499, 12.457], [3.888, 7.735, 5.57], [5.347, 13.168, 3.05], [6.094, 9.959, 1.156], [11.001, 13.746, 13.374], [10.104, 13.429, 10.036], [3.134, 5.925, 9.569], [14.609, 7.237, 6.906], [12.639, 13.62, 3.069], [10.248, 2.228, 3.699], [13.181, 2.267, 12.79], [1.589, 0.252, 8.221], [7.982, 10.798, 11.741]]}}, "structure_relaxed_by_dft": {"cubic_cell_side_angstrom": 14.604, "positions_angstrom": {"Ga": [[12.92, 1.597, 3.539], [0.021, 9.706, 7.804], [11.814, 7.475, 2.812], [6.781, 9.119, 13.273], [14.535, 8.199, 1.059], [3.952, 9.57, 7.41], [8.944, 8.31, 5.165], [3.576, 1.137, 9.818], [2.897, 12.622, 8.506], [0.785, 3.516, 11.796], [2.444, 6.144, 7.011], [1.777, 11.554, 0.276], [6.496, 3.734, 0.194], [5.489, 12.401, 0.355], [1.764, 12.262, 4.724], [8.365, 0.59, 9.022], [13.96, 5.078, 2.504], [0.288, 0.18, 12.494]], "Ge": [[10.551, 4.34, 2.122], [5.392, 7.31, 10.295], [10.101, 3.42, 9.794], [12.345, 0.086, 9.345], [10.594, 9.484, 8.363], [7.288, 5.621, 11.034], [8.896, 12.146, 13.751], [11.88, 0.338, 6.903], [11.272, 12.795, 5.548], [3.917, 6.29, 13.995], [6.513, 13.993, 7.896], [4.345, 3.642, 3.17], [7.697, 11.752, 3.116], [11.207, 5.649, 9.005], [10.131, 11.816, 7.815], [12.351, 2.387, 10.315], [9.04, 0.901, 1.721], [2.759, 1.317, 6.086], [7.829, 12.11, 6.872], [13.602, 6.566, 9.721], [13.062, 11.714, 13.084], [10.574, 13.431, 1.444], [8.529, 5.482, 3.205], [6.662, 0.77, 2.641], [1.186, 8.609, 4.424], [9.663, 11.011, 1.273], [10.268, 8.385, 11.831], [1.227, 7.423, 10.888], [5.201, 1.177, 6.642]], "Te": [[5.058, 2.911, 8.601], [8.32, 6.948, 13.216], [9.212, 7.993, 2.51], [13.395, 9.573, 3.003], [0.767, 9.509, 13.595], [8.67, 13.789, 4.97], [8.207, 5.902, 5.781], [8.198, 1.975, 11.177], [1.589, 6.606, 2.569], [7.177, 14.115, 13.93], [6.084, 5.618, 2.049], [13.573, 2.1, 6.028], [14.56, 13.498, 0.19], [6.446, 2.547, 4.709], [5.296, 4.404, 12.532], [2.566, 10.751, 2.693], [2.154, 10.168, 9.35], [12.81, 9.596, 9.778], [9.842, 2.065, 7.396], [3.978, 11.965, 6.212], [11.452, 9.744, 14.192], [14.197, 13.201, 10.493], [11.793, 5.892, 11.706], [12.672, 6.373, 0.53], [6.109, 9.408, 8.84], [12.192, 5.437, 4.435], [9.01, 2.96, 0.019], [4.986, 13.431, 10.017], [14.503, 2.666, 1.788], [2.246, 3.9, 5.507], [14.279, 11.829, 6.3], [1.319, 5.76, 13.057], [9.15, 7.4, 9.066], [3.569, 12.483, 13.277], [4.885, 1.796, 0.969], [14.485, 3.764, 9.336], [11.283, 9.111, 5.9], [2.576, 1.603, 12.248], [1.902, 0.147, 3.912], [6.97, 10.141, 5.235], [4.315, 8.531, 12.378], [3.972, 7.701, 5.603], [5.262, 13.138, 2.974], [6.134, 9.943, 1.069], [11.054, 13.745, 13.426], [10.094, 13.359, 10.014], [3.132, 5.879, 9.567], [0.011, 7.243, 6.744], [12.635, 13.601, 3.081], [10.306, 2.233, 3.714], [13.197, 2.267, 12.832], [1.517, 0.316, 8.26], [8.074, 10.775, 11.666]]}}, "run_times": ["melt and quench on a learned NEP in LAMMPS, and an anneal on PET-MAD-S 1.6, 6 runs (100 atoms): 785 to 1,007 s each on 4 vCPUs (AMD EPYC, Intel Xeon).", "r²SCAN+rVV10 relaxation in VASP, 6 runs (100 atoms): 436 to 1,224 s each on 16 vCPUs (AMD EPYC, Intel Xeon).", "r²SCAN response to a field in VASP, 4 runs (100 atoms): 2,347 to 3,104 s each on 16 vCPUs (AMD EPYC, Intel Xeon).", "r²SCAN+rVV10 force constants in VASP, 4 runs (100 atoms): 535 to 717 s each on 16 vCPUs (Intel Xeon).", "r²SCAN+rVV10 elastic constants in VASP, 6 runs (100 atoms): 504 to 1,364 s each on 16 vCPUs (AMD EPYC, Intel Xeon).", "HSE06 levels in VASP, 4 runs (100 atoms): 211 to 276 s each on 16 vCPUs (AMD EPYC, Intel Xeon).", "r²SCAN optical spectrum in VASP, 4 runs (100 atoms): 398 to 516 s each on 16 vCPUs (AMD EPYC, Intel Xeon)."]}